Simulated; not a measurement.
{"formula": "PbSn3Te4", "space_group": "Pm-3m", "property": "core-level shift in X-ray photoemission", "of": {"line": "Te 3d", "reference": "NiTe₂, in space group 164"}, "method": {"name": "r²SCAN without spin–orbit coupling, with a core electron taken out of one atom in a supercell of 32 atoms, and the valence electrons relaxed (ΔSCF). Our own script subtracts the reference crystal's result", "program": "VASP 6.6.1, with our DFT code and pydefect 0.10.1 for a charged supercell's images", "known_error": "In our tests on 31 lines of mostly covalent crystals with a gap and no oxygen or halogen, it missed the measured shifts by 0.3 eV on average, usually too high, and by about 0.9 in diamond, AlN and ZnS, while in ionic oxides most shifts were about 1 eV too high."}, "notes": ["The hole leaves the supercell charged. The screening part includes a correction of +0.05 eV for its periodic images, with the electrons' permittivity of 44.6 that our DFT code gives in r²SCAN.", "Counted from the valence band's top, as the known error's measurements of such crystals are too, a shift tells as much of that top as of the atom's charge. Counted from the Fermi level, as most spectra are, the line would lie higher by up to that top's real distance from the conduction band. The top is r²SCAN's, whose error differs between kinds of state, so a small shift between two crystals with unlike tops may be the functional's.", "If the valence band's top is mainly of the p states of Te, spin–orbit coupling would raise it, and the shift with it, by tenths of an eV.", "The sites of Te are numbered as the structure lists them, and a value without a site is the mean over its atoms.", "A positive shift is a higher binding energy than the reference's. The initial-state part is from the level's depth in the ground state, and the screening part is positive where the hole is screened less well than in the reference. Satellites, vibrations and surfaces are left out.", "The level's depth is from the crystal's own cell, and the screening part from two runs of the supercell with the same settings, with the hole and without. There the hole's atom is a species of its own, and the others may have softer PAW files.", "The reference was calculated at its measured structure.", "The remaining notes are on the crystal's structure and ground state.", "Without spin–orbit coupling, the gap in r²SCAN+rVV10 of a compound of Pb, Bi or Po can be far wider than the real one, as it is in PbTe and Bi₂Te₃."], "structure": {"cell": {"a": 6.375}, "sites": [["Pb", "1a", 0, 0, 0], ["Sn", "3c", 0, 0.5, 0.5], ["Te", "1b", 0.5, 0.5, 0.5], ["Te", "3d", 0.5, 0, 0]], "relaxed_in": "r²SCAN+rVV10", "starting_structure": "an ordered model of a disordered alloy, made by putting other elements into a structure from the Materials Project or the Crystallography Open Database and relaxing it with the learned potential PET-OMat"}, "values": {"binding_energy_from_the_valence_band_top_eV": 572.78, "binding_energy_shift_eV": 0.16, "initial_state_part_eV": -0.22, "screening_part_eV": 0.38, "binding_energy_from_the_valence_band_top_by_site_eV": {"Te1": 572.83, "Te2": 572.76}, "binding_energy_shift_by_site_eV": {"Te1": 0.21, "Te2": 0.14}, "initial_state_part_by_site_eV": {"Te1": -0.16, "Te2": -0.24}, "screening_part_by_site_eV": {"Te1": 0.37, "Te2": 0.38}, "counted_from": "the valence band's top", "reference_counted_from": "the Fermi level"}, "ground_state": {"method": "r²SCAN+rVV10", "program": "our DFT code", "energy_above_hull_meV_per_atom": 5, "magnetic_order": "none"}, "notes_on_the_results": {"notes": ["In r²SCAN, whose gaps are usually too narrow, the hole at Te1 pulls an empty level down to the valence band, and 0.2 electrons fall into it. That makes the energy less sure than usual. If a real hole does so too, its line has satellites, and this is the energy of its best screened part."]}, "run_times": {"this_property": ["Our DFT code, r²SCAN DFPT permittivity and Born charges with their ground state (8 atoms, 128 k-points, 686-point k-mesh for the density and further k-points of its own for the field's response): 44 s on 16 vCPUs (AMD EPYC).", "pydefect, image-charge correction: 2 s on 4 vCPUs (AMD EPYC).", "Its runs, timed or not, include those on its reference."]}}